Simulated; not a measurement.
{"formula": "RhSeBr", "space_group": "P2_1/m", "property": "refractive index and optical absorption", "method": {"name": "r²SCAN+rVV10 by independent particles, moved to HSE06's gap, without excitons, local fields, phonons or spin–orbit coupling", "program": "dft", "known_error": "In our tests on 54 crystals with direct gaps over 1.2 eV, it missed the refractive index measured below the gap by 3% on average, while Abbe numbers were about a quarter too high, and absorption near the edge was often only half the measured."}, "notes": ["Local fields would lower the index and the absorption most for light polarised perpendicular to its layers. In our tests on four layered semiconductors, that index less the one within the layers was 0.2 to 0.6 too high, so a large birefringence may be half the real one, and a small one many times too small or of the wrong sign.", "The onsets share the error of HSE06's gap. In our tests on 13 compounds of Ru, Rh or Os without moments, to which it gave under 2.3 eV, HSE06's gap was always wider than the measured one, by 0.35 eV on average.", "Coordinates of k are in the reciprocal axes of the conventional cell."], "caution": "Some of these results are doubtful; see the notes after them.", "values": {"refractive_index_at_long_wavelengths": 3.1, "electronic_permittivity": 9.63, "refractive_index_at_589_nm": 3.96, "refractive_index_at_589_nm_by_polarisation": {"along a": 3.74, "perpendicular to the ab plane": 4.05, "along b": 4.09}, "birefringence_at_long_wavelengths": 0.432, "birefringence_at_589_nm": 0.358, "abbe_number": null, "onset_of_direct_absorption_at_1_per_μm_eV": 1.85, "onset_above_band_gap_eV": 0.12, "onset_of_direct_absorption_at_10_per_μm_eV": 2.28, "direct_absorption_at_589_nm_per_μm": 7.1, "efficiency_of_an_ideal_solar_cell_0.5_μm_thick_by_direct_absorption_percent": 23.7}, "structure": {"cell": {"a": 5.815, "b": 3.564, "c": 6.522, "beta": 92.58}, "sites": [["Rh", "2e", 0.008, 0.25, 0.2393], ["Se", "2e", 0.7823, 0.25, 0.9191], ["Br", "2e", 0.2505, 0.25, 0.5879]], "relaxed_in": "r²SCAN+rVV10", "starting_structure": "a calculated one from the Alexandria database"}, "ground_state": {"method": "r²SCAN+rVV10", "program": "dft", "energy_above_hull_meV_per_atom": 0, "magnetic_order": "none"}, "notes_on_the_results": {"notes": ["Every transition is moved up by 0.84 eV, which makes the least direct gap 1.82 eV, as in HSE06. The band gap in HSE06 is 1.73 eV, and without phonons nothing is absorbed between the two.", "The transition across r²SCAN+rVV10's least direct gap, at a point near k = (0.31, 0.01, −0.5), is weak: its Kane energy 2|p|²/m is 0.40 eV, as a mean over polarisations. The first transition at that point whose mean Kane energy is 1 eV or more lies 1.03 eV higher.", "Some polarisation reaches 1 per μm at 1.82 eV, and at 1.99 eV all of them do, a spread of 0.17 eV. The first polarisation lies nearly perpendicular to the bc plane and the last along b, 90° apart.", "Up to 9 eV, the mean ε₂, smoothed by 0.1 eV, has peaks of 14 at 3.1 eV, 8.0 at 5.6 eV and 4.8 at 8.0 eV.", "Light of 589 nm lies above the direct gap, so the index there is the real part of a complex one, which we haven't tested and which can change fast with the wavelength. The mean index rises by 0.3494 from 656 to 486 nm, for an Abbe number of 8.5, which doesn't count, since the crystal absorbs at or near those wavelengths.", "Sunlight (AM1.5G) offers 21.6 mA/cm² above the band gap of 1.73 eV, of which a film 500 nm thick on a mirror, with no reflection at its front, absorbs 18.0 by direct transitions. With only the radiative loss of a perfect absorber with that gap, a film's efficiency would be 23.7%.", "The remaining notes are on the crystal's structure and ground state.", "In our tests on compounds of Rh, Ir, Pd, Pt or Au with oxygen or a halogen, so narrow a gap in r²SCAN+rVV10 was typically 45 to 65% narrower than HSE06's, which may itself be too wide."]}, "run_times": {"this_property": ["HSE06 single point with band energies (6 atoms, 120 k-points, bands at 9 k-points): 21 s on 16 vCPUs (Intel Xeon).", "r²SCAN+rVV10 single point with independent-particle optics (6 atoms, 224 k-points, 112-point k-mesh for the optics, 76 bands, k·p interpolation between the k-points): 53 s on 4 vCPUs (Intel Xeon).", "r²SCAN+rVV10 single point with independent-particle optics (6 atoms, 224 k-points, 1 k-point for the optics, 20 empty bands): 43 s on 4 vCPUs (Intel Xeon).", "Together these used 12 vCPU-minutes."]}}